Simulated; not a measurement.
{"formula": "Fe3Ni4", "space_group": "Immm", "property": "magnetocrystalline anisotropy and orbital moments", "method": {"name": "r²SCAN with spin–orbit coupling, in the projected form, by second variation, summed by tetrahedra", "program": "dft", "known_error": "On 20 ferromagnetic metals in our tests, given their measured structures and orders, it had the measured easy direction for 16 and the anisotropy constant within a factor of two for 10, but another order can reverse its sign. r²SCAN has no unique form for spins that can tilt. On 60 random magnets with small cells, in the DFT code but with smearing, older PAW data and coarser k-meshes, the spin–orbit part in its multicollinear form, which we trust less, differed from the projected form's by a median of 21%, and had the other sign for 6. In the projected form, second variation came within 10% of self-consistent runs for 56 of the 58 of those that had both."}, "notes": ["The anisotropy field is 2K/M, the magnetic hardness is √(K/μ₀M²), and the bound on the energy product is for a coercivity as large as that field.", "The anisotropy is for 0 K, and includes the dipolar energy. We haven't tested the orbital moments against measurements.", "An element's sites are numbered as they come in the structure.", "The remaining notes are on the crystal's structure and ground state.", "r²SCAN puts the magnetic metals Cr, Fe and Co too low in energy beside many of their compounds, so one that has been made can seem unstable, most of all where that element is among its competing phases.", "r²SCAN can give a metal moments that are too large, or that the real one lacks, and can choose the wrong order."], "caution": "Some of these results are doubtful; see the notes after them.", "structure": {"cell": {"a": 2.509, "b": 3.49, "c": 17.741}, "sites": [["Fe", "2a", 0, 0, 0], ["Fe", "4i", 0, 0, 0.1452], ["Ni", "4i", 0, 0, 0.2857], ["Ni", "4i", 0, 0, 0.4286]], "relaxed_in": "r²SCAN", "starting_structure": "a calculated one from the Alexandria database"}, "values": {"anisotropy_constant_MJ_per_m3": 0.11, "anisotropy_energy_meV_per_magnetic_atom": 0.0078, "easy_axis": "c", "hard_axis": "a", "direction_is_clear_of_the_k_point_error": true, "anisotropy_field_T": 0.16, "magnetic_hardness_parameter": 0.22, "bound_on_the_energy_product_kJ_per_m3": 203, "spin_magnetisation_T": 1.72, "orbital_moments_μB": {"spins along c": {"Fe1": 0.054, "Fe2": 0.055, "Ni1": 0.049, "Ni2": 0.042}, "spins along b": {"Fe1": 0.054, "Fe2": 0.054, "Ni1": 0.044, "Ni2": 0.046}}}, "ground_state": {"method": "r²SCAN", "program": "dft", "energy_above_hull_meV_per_atom": 21, "magnetic_order": "ferromagnetic"}, "notes_on_the_results": {"notes": ["Spin–orbit coupling is added to the collinear state by second variation. In r²SCAN the spin moments within atomic spheres are Fe1 2.99, Fe2 3.00, Ni1 0.74, Ni2 0.79 μB. The magnetic atoms are taken to be those of Fe1, Fe2, Ni1 and Ni2.", "The easiest direction is c. Spins along b cost 0.0078 meV per magnetic atom more, and along a, the hardest, 0.0271. The barrier between the first two is K = 0.112 MJ/m³, to within about 0.013 from the k-points and how they are summed.", "In meV per magnetic atom, the energy along b less that along c is made of −0.0004 from spin–orbit coupling in second variation with smearing, +0.0009 from removing the smearing and +0.0072 from the dipolar fields between the atoms (without a sample's shape). Half the change in each element's spin–orbit energy is Fe −0.0033, Ni +0.0037. That splits what two elements cause together equally between them, and would add up to the first part if second order were exact. Here the shares add up to +0.0004, which is far from it, so they are at best a rough guide to which element causes the anisotropy.", "Orbital moments are means over a site's atoms, projected on orthogonalised (Löwdin) atomic orbitals, in second variation, and positive where parallel to the atom's spin.", "The elements' parts nearly cancel, so second variation may be far off a self-consistent result.", "The dipolar part is summed over the spin density of the run without spin–orbit coupling. It leaves out each atom's field on itself, taking an atom to be all the points that lie nearest to it. With touching spheres as the atoms, it would be +0.0070 meV per magnetic atom, in place of +0.0072.", "In its projected form, r²SCAN sees the spin density only along the direction that is being tested, so a tilt of the spins away from that direction has no exchange field.", "The finest k-mesh has 5,400 points. The directions' energies are summed on it by tetrahedra, which have no smearing but converge more slowly with the k-mesh. The density, the spin and orbital moments and the elements' shares have a Gaussian smearing of 0.1 eV. The PAW data and the cutoff, of 561 eV, are the defaults of the DFT code."]}, "run_times": {"this_property": ["r²SCAN single point (7 atoms, 675 k-points, spin-polarised): 25 s on 4 vCPUs (Intel Xeon).", "NumPy and SciPy, dipolar sum over the spin density: 2 s on 4 vCPUs (Intel Xeon).", "r²SCAN single point with force-theorem magnetic anisotropy, continued from the converged state (7 atoms, 675 k-points, 5,400-point k-mesh for the non-self-consistent bands, spin-polarised): 4.0 min on 4 vCPUs (Intel Xeon).", "Together these used 18 vCPU-minutes."]}}